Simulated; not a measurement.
{"formula": "La2Ir2Cu", "space_group": "Immm", "property": "relaxed structure and formation energy", "method": {"name": "r²SCAN", "program": "our DFT code", "known_error": "On alloys and other crystals with few anions or none in our tests, it missed measured formation enthalpies by 0.05 eV per atom and volumes by 1.5% on average. Its competing phases and elements may have used any of our builds. Put on one zero, their energies agreed within 0.13 meV per atom in nine of ten, but about one magnetic run in fifty ended in another state."}, "notes": ["A learned potential took the relaxation's first steps, and DFT finished it. No distortion of lower symmetry was looked for, except any that an order of spins or orbitals brings, so the crystal may be unstable against one.", "The values with spin–orbit coupling rest on a further run, with no atom moved. All the others leave it out. In our tests on six compounds, our DFT code and VASP differed by 0.01 eV per atom on average in the coupling's effect on the formation energy.", "The hull is built from a list of measured and predicted phases of these elements, in the same method. Most of those were relaxed by a learned potential and then loosely by DFT, which in a few left the potential's cell as it was.", "In our tests the cohesive energies of 22 transition metals missed by 0.4 eV per atom on average, and a compound carries its elements' errors in proportion.", "The states at the Fermi level are averaged over about 0.1 eV.", "The formation energy is relative to double hcp La, fcc Ir and fcc Cu.", "Our list of phases has no other structure of this formula, so none was compared."], "structure": {"cell": {"a": 4.317, "b": 5.818, "c": 8.516}, "sites": [["La", "4i", 0, 0, 0.3042], ["Ir", "4g", 0, 0.247, 0], ["Cu", "2b", 0, 0.5, 0.5]], "relaxed_in": "r²SCAN", "before_relaxation": {"source": "a calculated one from the Alexandria database", "space_group": "Immm", "cell": {"a": 4.34, "b": 5.844, "c": 8.57}, "sites": [["La", "4i", 0, 0, 0.302], ["Ir", "4g", 0, 0.2523, 0], ["Cu", "2b", 0, 0.5, 0.5]]}}, "values": {"formation_energy_eV_per_atom": -0.619, "energy_above_hull_meV_per_atom": 32, "cohesive_energy_eV_per_atom": 5.82, "band_gap_eV": 0.0, "states_at_fermi_level_per_eV_per_atom": 0.56, "unenhanced_sommerfeld_coefficient_mJ_per_K2_per_mol_of_atoms": 1.33, "density_g_per_cm3": 11.27, "volume_Å3_per_atom": 21.39, "magnetic_order": "none", "formation_energy_with_spin_orbit_eV_per_atom": -0.601, "band_gap_with_spin_orbit_eV": 0.0, "states_at_fermi_level_with_spin_orbit_per_eV_per_atom": 0.59, "dimensions_of_bonding": 3, "is_polar": false, "nearest_neighbours_Å": {"Ir–Cu": 2.59, "La–Ir": 2.96}, "neighbours": {"La": "6 Ir (2 at 2.96 and 4 at 3.10 Å), 5 La (1 at 3.34 and 4 at 3.74 Å) and 4 Cu (2 at 3.35 and 2 at 3.37 Å)", "Ir": "2 Cu at 2.59 Å (113° apart), 2 Ir at 2.87 and 2.94 Å and 6 La (2 at 2.96 and 4 at 3.10 Å)", "Cu": "4 Ir at 2.59 Å and 8 La (4 at 3.35 and 4 at 3.37 Å) [icosahedron]"}, "lowest_mixture_of_other_formulas": [{"formula": "LaIr", "space_group": "P6_3/mmc", "share_of_atoms": 0.7, "formation_energy_eV_per_atom": -0.8, "structure_is_from": "Alexandria"}, {"formula": "LaIrCu4", "space_group": "Cmmm", "share_of_atoms": 0.3, "formation_energy_eV_per_atom": -0.301, "structure_is_by_analogy": true}], "energy_above_that_mixture_meV_per_atom": 32}, "notes_on_the_results": {"notes": ["The relaxed crystal is itself among the listed phases, one from Alexandria.", "No lower state came from starting with parallel or opposed spins."]}, "run_times": {"relaxation_and_ground_state": ["The learned potential PET-MAD, first guess at the structure, which DFT may not use (5 atoms): 16 s on 4 vCPUs (AMD EPYC).", "Our DFT code, r²SCAN single point, 9 runs: from 7 s (5 atoms, 288 k-points, spin-polarised, light settings) to 26 s (10 atoms, 144 k-points, spin-polarised, light settings) on 4 vCPUs (AMD EPYC), summing to 2.5 min.", "Our DFT code, r²SCAN single point, 2 runs (10 atoms, 144 k-points, spin-polarised, light settings): 11 to 14 s each on 16 vCPUs (AMD EPYC).", "Our DFT code, r²SCAN relaxation (5 atoms, 432 k-points, 6 steps): 24 s on 4 vCPUs (AMD EPYC).", "Our DFT code, r²SCAN single point with band energies (5 atoms, 576 k-points, bands at 322 k-points): 21 s on 4 vCPUs (AMD EPYC).", "Our DFT code, r²SCAN single point with density of states (5 atoms, 256 k-points, 2,048-point k-mesh for the density of states): 14 s on 4 vCPUs (AMD EPYC).", "Our DFT code, r²SCAN+SOC single point with density of states (5 atoms, 256 k-points, 2,048-point k-mesh for the density of states): 22 s on 16 vCPUs (AMD EPYC).", "Together these used 27 vCPU-minutes."]}}